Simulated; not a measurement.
{"formula": "K2MnF6", "space_group": "Fm-3m", "property": "magnetic ordering temperature, exchange couplings and magnons", "method": {"name": "r²SCAN+U (U = 1.7 eV on Mn) fit to collinear orders' energies, with a classical Monte Carlo", "program": "The DFT code and UppASD 6.0.2", "known_error": "On oxides and fluorides with a U it was mostly too low, and came within a quarter of the measured ordering temperature for 7 of 9 in our first test but only 1 of 11 in a second, where it gave 0.1 to 2 times the measured one, and it was far too high for a ferromagnetic iodide."}, "notes": ["These values belong to the calculated collinear order, which may well not be the real one, and another order would have others.", "The couplings are from the energies of collinear orders, with the relaxed crystal held. 10 runs were made, in cells of up to 36 atoms. The k-meshes have 16 to 36 points.", "The Curie–Weiss temperature is much rougher than an ordering temperature, and can have the wrong sign where couplings compete.", "A coupling's neighbours are the number of such pairs that an atom of its first site has, on average.", "With the same couplings, quantum spins S would have mean-field and Curie–Weiss temperatures (S + 1)/S times as large as these classical ones.", "With a U the couplings and magnons may still be too strong. Classical spins order too low, which can hide that in the temperature.", "The remaining notes are on the crystal's structure and ground state.", "In our tests on five chlorides and bromides, the gap in r²SCAN with a U was up to 1.5 eV too narrow. We have tested no fluoride, whose gap may be several eV too narrow.", "r²SCAN+U can choose the wrong magnetic order, or give one to a crystal that really has none."], "caution": "Some of these results are doubtful; see the notes after them.", "structure": {"cell": {"a": 8.123}, "sites": [["K", "8c", 0.25, 0.25, 0.25], ["Mn", "4a", 0, 0, 0], ["F", "24e", 0.2228, 0, 0]], "relaxed_in": "r²SCAN+U (U = 1.7 eV on Mn)", "starting_structure": "a calculated one from the Materials Project"}, "values": {"neel_temperature_K": null, "mean_field_temperature_K": 0.84, "curie_weiss_temperature_K": -2.5, "model_keeps_the_order": true, "magnon_bandwidth_meV": 0.29, "fastest_magnon_speed_km_per_s": 0.18, "mean_spins_with_what_they_induce_μB": {"Mn": 3.0}, "chief_couplings": [{"pair": "Mn–Mn", "distance_Å": 5.74, "neighbours": 12, "spins": "67% opposed", "J_meV": -0.05}]}, "ground_state": {"method": "r²SCAN+U", "program": "dft", "energy_above_hull_meV_per_atom": 5, "magnetic_order": "antiferromagnetic", "kind_of_order_is_decided_in_this_method": false}, "notes_on_the_results": {"notes": ["They are fitted to E = −Σ J e·e over pairs of unit vectors, so a positive J favours parallel spins. There are 2 couplings, out to 8.1 Å, which take in those of longer bonds. Of the couplings, 1 is too small to tell from none, and taken as none. The fit misses the energies by 0.00 meV per spin, where those energies span 0.44 meV per spin.", "All of one atom's couplings add up to: Mn +0.22 meV. In such a sum each counts as positive where it favours this order. In the model, parallel spins lie 0.44 meV per spin above this order, with the structure held.", "In the model this order is stable against every small turn, so no spiral, canting or other order lies lower.", "In a classical Monte Carlo (UppASD) it orders at 0.28 K, against 0.84 K in mean field. In two directions or three the order has next to no stiffness against a slow twist, since its couplings are weak there, or cancel. The Monte Carlo's figure then rests on what little holds the order together, and on the shape of the sample that was simulated, so it isn't given as a value. Whether and where the real crystal orders would also depend on quantum fluctuations and on the anisotropy, which is left out.", "The magnons are from linear spin-wave theory without anisotropy. The long waves' speed in the slowest direction couldn't be settled.", "The remaining notes are on the crystal's structure and ground state.", "The crystal lies 5 meV per atom above another structure of this formula, one built by analogy with a form of K₂TcF₆, in space group P-3m1.", "The magnetic order is undecided, since the lowest states are too close to rank with confidence.", "The gap depends on the order: in r²SCAN+U and on the same k-points, another state, with a net moment of 3.0 μB per formula unit, has a gap that is 0.08 eV narrower."]}, "run_times": {"this_property": ["r²SCAN+U single point, 8 runs (spin-polarised): from 9 s (18 atoms, 36 k-points) to 21 s (36 atoms, 16 k-points) on 4 vCPUs (AMD EPYC), summing to 2.0 min.", "r²SCAN+U single point, 2 runs (36 atoms, 16 k-points, spin-polarised): 9 to 10 s each on 16 vCPUs (AMD EPYC).", "UppASD, classical Heisenberg Monte Carlo temperature scan with the model's ground state and spin waves (2 spins and 12 couplings per cell, supercells of some thousands of spins): 24 s on 16 vCPUs (AMD EPYC).", "Together these used 19 vCPU-minutes."]}}